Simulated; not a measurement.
{"formula": "Nb4Fe3Si5", "space_group": "Amm2", "property": "Bader charges", "method": {"name": "r²SCAN, with Bader's analysis of the density", "program": "our DFT code", "known_error": "In our tests on over 100 crystals, our DFT code's and VASP's mean charges of an element differed by 0.01 e in the median, and by about 0.3 e at most, in perchlorates, where our DFT code's match a calculation with all the electrons."}, "notes": ["Sites are numbered by element in the order of the structure's list, and are given only where an element's atoms differ by 0.05 e or more.", "A Bader charge is not an oxidation state: in a salt it's usually smaller, and in an alloy it also counts how the atoms share the space.", "Our own script averages the atoms' charges, and gives any maximum of the density on a bond between two like atoms of a non-metal or metalloid to those atoms.", "Electrons between the atoms, as in an electride, count as an atom's unless the density has a maximum there.", "The remaining notes are on the crystal's structure and ground state.", "r²SCAN puts the magnetic metals Cr, Fe and Co too low in energy beside many of their compounds, so one that has been made can seem unstable, most of all where that element is among its competing phases.", "r²SCAN can give a metal moments that are too large, or that the real one lacks, and can choose the wrong order."], "values": {"mean_charges_e": {"Nb": 0.89, "Fe": -0.35, "Si": -0.5}, "charges_of_unlike_sites_e": {"Fe1": -0.19, "Fe2": -0.43, "Si1": -0.42, "Si2": -0.58, "Si3": -0.46}, "mean_basin_volumes_Å3": {"Nb": 14.0, "Fe": 12.0, "Si": 13.6}}, "structure": {"cell": {"a": 7.651, "b": 4.963, "c": 8.429}, "sites": [["Nb", "4c", 0.1862, 0, 0], ["Nb", "4c", 0.3192, 0, 0.3347], ["Fe", "2a", 0, 0, 0.5027], ["Fe", "4c", 0.2539, 0, 0.6699], ["Si", "2b", 0.5, 0, 0.8368], ["Si", "4d", 0, 0.2467, 0.2536], ["Si", "4e", 0.5, 0.2466, 0.0841]], "relaxed_in": "r²SCAN", "starting_structure": "a calculated one from the Alexandria database"}, "ground_state": {"method": "r²SCAN", "program": "our DFT code", "energy_above_hull_meV_per_atom": 46, "magnetic_order": "antiferromagnetic"}, "run_times": {"this_property": ["Our DFT code, r²SCAN single point with Bader charges (24 atoms, 300 k-points, spin-polarised): 2.1 min on 16 vCPUs (Intel Xeon)."]}}